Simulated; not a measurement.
{"formula": "CdGeN2", "space_group": "Pna2_1", "property": "point defect", "of": {"defect": "In on Cd's site"}, "method": {"name": "HSE06 supercell at one k-point, with the atoms held where r²SCAN left them after a search in PBEsol, and corrected for its size", "program": "VASP 6.6.1, with our DFT code for the band gap and the permittivities, and pydefect 0.10.1 for the correction", "known_error": "Twenty donors' levels were 0.13 eV from measured ones on average, but the eight deeper than 0.1 eV were 0.3 off and the worst 1.2."}, "notes": ["Charges from +1 to −1 were calculated, in a supercell of 64 atoms whose images lie 10.4 Å apart. There, at one mean-value k-point, away from Γ, VASP relaxed ten defect structures with PBEsol, and then, with r²SCAN, the best at each charge that the defect held. A relaxation stops, often at its first step in the second functional, once it is predicted to gain under 4 meV more in the first or 8 meV in the second, and that gain is counted. One that runs out of steps may have up to 50 meV left. The size correction (after Kumagai and Oba) uses a static permittivity of 10.8 to 11.9 by axis.", "Only the nearest neighbours are listed, so longer bonds may be left out.", "A shallow level's depth isn't the hybrid's own, since the model takes its mass and permittivity from the study in r²SCAN.", "The remaining notes are on the crystal's structure and ground state.", "The gap in r²SCAN is typically 20 to 30% too narrow, by our tests."], "caution": "Some of these results are doubtful; see the notes after them.", "values": {"host_band_gap_eV": 2.27, "stable_charges": [1, 0], "transition_levels": [{"charges": "+1/0", "above_valence_band_eV": 2.25, "below_conduction_band_eV": 0.02, "kind": "shallow donor"}]}, "structure": {"cell": {"a": 5.613, "b": 6.891, "c": 5.425}, "sites": [["Cd", "4a", 0.0789, 0.1236, 0], ["Ge", "4a", 0.0662, 0.6254, 0.0033], ["N", "4a", 0.0475, 0.5928, 0.3435], ["N", "4a", 0.1143, 0.1576, 0.4151]], "relaxed_in": "r²SCAN", "starting_structure": "a calculated one from the Materials Project"}, "ground_state": {"method": "r²SCAN", "program": "our DFT code", "energy_above_hull_meV_per_atom": 0, "magnetic_order": "none"}, "notes_on_the_results": {"notes": ["VASP then ran HSE06 on two of the defect's structures and on the perfect cell, with the atoms held. Those are the states that were stable in r²SCAN or might become so, and the hybrid hasn't tested any other charge. The valence-band top is the perfect cell's highest level, moved by r²SCAN's step from its k-point to the true top, and the gap of 2.3 eV is HSE06's by our DFT code.", "As the Fermi level rises through the gap, the defect's charge goes from +1 to 0. (+1/0) is shallow: no deeper state of its electron was found, and a hydrogen-like model with a calculated band mass of 0.17 free-electron masses binds it by roughly 0.018 eV. No negative state was found to be stable in the gap.", "Counting from the valence-band top, the study from r²SCAN's energies, in the same gap, has (+1/0) shallow, about 0.018 eV from the conduction-band bottom by a hydrogen-like model.", "At a charge of +1, it has 4 N at 2.15 to 2.19 Å, where Cd had 4 N at 2.25 to 2.27 Å.", "In HSE06 some of the charge is in a band at a charge of 0, so that state is left out.", "At a charge of −1 the extra electrons spread widely from each of the search's usual starting structures that settled in PBEsol, whose conduction band lies too low. So four distorted starting structures were relaxed again at a k-point where that band lies 0.87 eV higher. None gave a settled structure with those electrons localised in the gap. A DX centre isn't ruled out.", "These further numbers aren't settled. A state at a charge of 0 isn't counted, since some of the charge is in a band. If it is counted, then by HSE06's own states, at +1 and 0, (+1/0) lies 0.88 eV inside the conduction band. The energy of so spread an electron depends on the cell. At its one k-point, the perfect crystal's lowest empty level lies 1.27 eV above the conduction-band bottom, and the electron gains up to 0.16 eV by exchange with itself."]}, "run_times": {"this_property": ["Our DFT code, r²SCAN single point (16 atoms, 48 k-points): 8 s on 4 vCPUs (Intel Xeon 6975P-C).", "Our DFT code, HSE06 single point with band energies (16 atoms, 90 k-points, bands at 1 k-point): 1.9 min on 16 vCPUs (AMD EPYC).", "Our DFT code, r²SCAN single point with band energies (16 atoms, 108 k-points, bands at 4 k-points): 14 s on 4 vCPUs (AMD EPYC 9R45).", "Our DFT code, r²SCAN DFPT Γ-point phonons, permittivity and Born charges with their ground state (16 atoms, 120 k-points, further k-points of its own for the field's response): 9 s on one H100 GPU.", "pydefect, finite-size charge corrections, 10 runs: 2 to 4 s each on 4 vCPUs (AMD EPYC), summing to 31 s.", "Its runs, timed or not, include those on the perfect crystal, and the semilocal search for the defect's structures."]}}